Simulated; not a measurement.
{"formula": "K2(BF4)F2", "space_group": "Cm", "property": "orbital make-up of the electronic states", "method": {"name": "r²SCAN, with Löwdin's projections of the states", "program": "our DFT code", "known_error": "In our tests on 61 crystals, our DFT code and VASP agreed within 0.05 eV on a centre and 1 point on a share nine times in ten, but another choice of orbitals often changes a share by 10 to 60% of itself, and typically moves a centre by 0.1 eV, or by 0.3 for an early metal's d and 0.7 for a metal's p."}, "notes": ["Our DFT code projects the states on free atoms' orbitals, made orthogonal by Löwdin's method, and our own script averages over energy, so counts and shares are approximate.", "A shell's centre is the mean energy of the middle 80% of its filled states, over all its element's atoms, and its marks are the means around their 10% and 90% points. Its count includes its share of the bonds, so a formally empty shell has one too.", "What a shell has below the lowest energy that is counted, as in the 2s bands of N, O and F, is left out, so its count can be short.", "Energies are from the valence-band top, and states are counted down to −12 eV, or −17 for K 3p. A shell may have gaps between its marks, so its centre is a mean and needn't be a level. Weight in a distant band can pull a mark far out, and the centre too.", "The shares of the highest filled and the lowest empty state are means over any states that are degenerate with them. Those within 0.3 eV can differ, since a flatter band nearby can outweigh that state.", "The rest of the states lies in shells that aren't named, such as most elements' outer s, or in no orbital, as between the atoms. Most metals' empty p shells aren't projected on, so their neighbours' counts and shares take in part of that weight.", "The remaining notes are on the crystal's structure and ground state.", "Where the moments lie on non-metals, the gap in r²SCAN can be far narrower than a hybrid functional's.", "r²SCAN can choose the wrong magnetic order, or give one to a crystal that really has none."], "caution": "The crystal's structure or ground state is in some doubt; see the notes after the results.", "structure": {"cell": {"a": 9.607, "b": 5.478, "c": 4.99, "beta": 92.66}, "sites": [["K", "2a", 0, 0, 0], ["K", "2a", 0.3031, 0, 0.5123], ["B", "2a", 0.6186, 0, 0.5835], ["F", "2a", 0.5707, 0, 0.8417], ["F", "2a", 0.7635, 0, 0.5757], ["F", "4b", 0.0648, 0.2885, 0.4519], ["F", "4b", 0.28, 0.1775, 0.0165]], "relaxed_in": "r²SCAN", "starting_structure": "a calculated one from the Alexandria database"}, "values": {"filled_shells": {"K 3p": {"electrons_per_atom": 6.0, "centre_eV": -9.73, "lower_mark_eV": -10.0, "upper_mark_eV": -9.5}, "B 2p": {"electrons_per_atom": 0.8, "centre_eV": -5.18, "lower_mark_eV": -5.4, "upper_mark_eV": -4.6}, "F 2p": {"electrons_per_atom": 5.5, "centre_eV": -2.3, "lower_mark_eV": -5.5, "upper_mark_eV": -0.4}}, "shares_within_0.3_eV_of_the_valence_band_top_percent": {"F 2p": 99, "the rest": 1}, "shares_within_0.3_eV_of_the_conduction_band_bottom_percent": {"F 2p": 98, "the rest": 2}, "shares_of_the_highest_filled_state_percent": {"F 2p": 99, "the rest": 1}, "shares_of_the_lowest_empty_state_percent": {"F 2p": 97, "the rest": 2}}, "ground_state": {"method": "r²SCAN", "program": "our DFT code", "energy_above_hull_meV_per_atom": 41, "magnetic_order": "antiferromagnetic", "kind_of_order_is_decided_in_this_method": false}, "notes_on_the_results": {"notes": ["The highest energy at which K 3p holds most of the states is −9.39 eV, and the next band begins 2.50 eV above that.", "The remaining notes are on the crystal's structure and ground state.", "The magnetic order is undecided, since the lowest states are too close to rank with confidence.", "The gap depends on the order: in r²SCAN and on the same k-points, another state, with a net moment of 1.0 μB per formula unit, has a gap that is 0.17 eV narrower."]}, "run_times": {"this_property": ["Our DFT code, r²SCAN single point with density of states (18 atoms, 80 k-points, 704-point k-mesh for the density of states, spin-polarised): 3.5 min on 16 vCPUs (Intel Xeon)."]}}